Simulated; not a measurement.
{"formula": "K4Ac3PaSe8", "space_group": "R-3m", "property": "electric field gradients and quadrupole couplings", "method": {"name": "r²SCAN+rVV10", "program": "dft", "known_error": "In our tests on 74 crystals, none a known magnet or with a U, 83 quadrupole couplings lay typically 10% from the measured ones, but small ones can be far off, and in four salts with nearly degenerate d orbitals Fe's Mössbauer splittings were mostly 1.6 to 3 times too large."}, "notes": ["The gradients are for atoms at rest. Vzz is the tensor's principal value of largest size. A coupling is the size of eQVzz/h, for the isotope's tabulated quadrupole moment Q (Stone, IAEA, INDC(NDS)-0833, 2021). A site's number counts its element's sites in the structure's order.", "Spin–orbit coupling is left out, which can move the gradients at and beside Pa. In our tests it moved some heavy elements' by next to nothing, and Bi's in Bi₂Se₃ by over half.", "We haven't compared a gradient at Ac with measurement, so the known error doesn't cover it.", "The remaining notes are on the crystal's structure and ground state.", "Few compounds of Pa have been made, so a missing competing phase is likelier than usual.", "A partly filled 5f shell has several states in r²SCAN, and a calculation can end in one that is up to 0.1 eV per atom above the lowest, with another gap and another ranking of the magnetic orders.", "r²SCAN+rVV10 can give a metal moments that are too large, or that the real one lacks, and can choose the wrong order."], "caution": "Some of these results are doubtful; see the notes after them.", "structure": {"cell": {"a": 8.96, "c": 22.72}, "sites": [["K", "3a", 0, 0, 0], ["K", "9e", 0.5, 0, 0], ["Ac", "9d", 0.5, 0, 0.5], ["Pa", "3b", 0, 0, 0.5], ["Se", "6c", 0, 0, 0.2423], ["Se", "18h", 0.1594, 0.8406, 0.5729]], "relaxed_in": "r²SCAN+rVV10", "starting_structure": "a calculated one from the Alexandria database"}, "values": {"sites": {"K1": {"Vzz_1e21_V_per_m2": -0.52, "asymmetry": 0.04, "Vzz_axis": "along c", "isotope": "39K", "quadrupole_coupling_size_MHz": 0.765, "highest_NQR_line_MHz": 0.383}, "K2": {"Vzz_1e21_V_per_m2": -0.78, "asymmetry": 0.7, "isotope": "39K", "quadrupole_coupling_size_MHz": 1.13, "highest_NQR_line_MHz": 0.611}, "Ac": {"Vzz_1e21_V_per_m2": 11.1, "asymmetry": 0.17}, "Pa": {"Vzz_1e21_V_per_m2": null}, "Se1": {"Vzz_1e21_V_per_m2": 1.03, "asymmetry": 0.04}, "Se2": {"Vzz_1e21_V_per_m2": 2.16, "asymmetry": 0.48}}}, "ground_state": {"method": "r²SCAN+rVV10", "program": "dft", "energy_above_hull_meV_per_atom": 30, "magnetic_order": "antiferromagnetic", "kind_of_order_is_decided_in_this_method": false}, "notes_on_the_results": {"notes": ["In 10²¹ V/m², Vzz comes out as −8.35 (asymmetry 0.89) at Pa. That isn't given as a value, since the f shell may be partly filled, and this calculation can't be relied on for which of its orbitals are filled.", "At Ac, Se1 and Se2, a coarser mesh of k-points may change the gradient by up to a quarter, or by 0.04 × 10²¹ V/m² where it is small.", "The gradients are those of the magnetic state, whose order, uneven filling of the orbitals or slight distortion can give a site a gradient or an asymmetry that the structure's symmetry forbids. Where it makes a site's atoms differ, the largest is given. Vzz runs from +2.04 to +2.16 at Se2. An NQR line leaves out the hyperfine field of that order, which would split it.", "Where the asymmetry is near 1, Vzz's sign and axis say little.", "The remaining notes are on the crystal's structure and ground state.", "The ground state's moments on protactinium are the spins alone, without the orbital moments that spin–orbit coupling brings. The real moments on protactinium, and their order, may be quite different, or they may vanish.", "The magnetic order is undecided, since the lowest states are too close to rank with confidence.", "The ground state's Fermi level lies about 0.5 eV above a gap of about 2.4 eV, with 4 electrons between them for every 32 atoms. r²SCAN puts the filled 5f levels of protactinium too high and the empty ones too low, which can close a gap.", "Spin–orbit coupling takes the ground state's density of states at the Fermi level from 0.26 to 0.32 per eV per atom."]}, "run_times": {"this_property": ["r²SCAN+rVV10 single point with electric field gradients, 2 runs (32 atoms, spin-polarised): 9.1 min (64 k-points) and 13 min (96 k-points) on 16 vCPUs (AMD EPYC)."]}}